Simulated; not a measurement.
{"formula": "Tl4Ag6S5", "space_group": "P31m", "property": "orbital make-up of the electronic states", "method": {"name": "r²SCAN+rVV10, with Löwdin's projections of the states", "program": "our DFT code", "known_error": "In our tests on 61 crystals, our DFT code and VASP agreed within 0.05 eV on a centre and 1 point on a share nine times in ten, but another choice of orbitals often changes a share by 10 to 60% of itself, and typically moves a centre by 0.1 eV, or by 0.3 for an early metal's d and 0.7 for a metal's p."}, "notes": ["Our DFT code projects the states on free atoms' orbitals, made orthogonal by Löwdin's method, and our own script averages over energy, so counts and shares are approximate.", "A shell's centre is the mean energy of the middle 80% of its filled states, over all its element's atoms, and its marks are the means around their 10% and 90% points. Its count includes its share of the bonds, so a formally empty shell has one too.", "Energies are from the valence-band top, and states are counted down to −12 eV, or −17 for Tl 6s, Tl 6p and S 3p. A shell may have gaps between its marks, so its centre is a mean and needn't be a level. Weight in a distant band can pull a mark far out, and the centre too.", "The shares of the highest filled and the lowest empty state are means over any states that are degenerate with them. Those within 0.3 eV can differ, since a flatter band nearby can outweigh that state.", "The rest of the states lies in shells that aren't named, such as most elements' outer s, or in no orbital, as between the atoms. Most metals' empty p shells aren't projected on, so their neighbours' counts and shares take in part of that weight.", "These states are calculated without spin–orbit coupling, which would split Tl 6p.", "The remaining notes are on the crystal's structure and ground state.", "r²SCAN+rVV10 puts Cu's and Ag's filled d levels too high, so such a compound's gap is typically 0.6 to 1.1 eV too narrow, and can close."], "caution": "The crystal's structure or ground state is in some doubt; see the notes after the results.", "structure": {"cell": {"a": 9.786, "c": 4.425}, "sites": [["Tl", "1a", 0, 0, 0], ["Tl", "3c", 0.3811, 0, 0.5214], ["Ag", "6d", 0.1689, 0.7144, 1.0667], ["S", "2b", "1/3", "2/3", 0.7403], ["S", "3c", 0.7498, 0, 0.4071]], "relaxed_in": "r²SCAN+rVV10", "starting_structure": "a calculated one, made by putting other elements into a structure from the Materials Project or the Crystallography Open Database and relaxing it with the learned potential PET-OMat"}, "values": {"filled_shells": {"Tl 6s": {"electrons_per_atom": 1.9, "centre_eV": -4.73, "lower_mark_eV": -6.6, "upper_mark_eV": -1.0}, "Tl 6p": {"electrons_per_atom": 1.1, "centre_eV": null, "lower_mark_eV": null, "upper_mark_eV": -0.9}, "Ag 4d": {"electrons_per_atom": 9.7, "centre_eV": -4.04, "lower_mark_eV": -5.3, "upper_mark_eV": -2.6}, "S 3p": {"electrons_per_atom": 4.7, "centre_eV": -2.58, "lower_mark_eV": -5.7, "upper_mark_eV": -0.7}}, "shares_within_0.3_eV_of_the_valence_band_top_percent": {"S 3p": 62, "Tl 6s": 16, "Ag 4d": 9, "Tl 6p": 9, "the rest": 4}, "shares_within_0.3_eV_of_the_conduction_band_bottom_percent": {"Tl 6p": 61, "S 3p": 19, "Ag 4d": 9, "Tl 6s": 1, "the rest": 10}, "shares_of_the_highest_filled_state_percent": {"S 3p": 65, "Tl 6s": 16, "Ag 4d": 9, "Tl 6p": 6, "the rest": 5}, "shares_of_the_lowest_empty_state_percent": {"Tl 6p": 68, "S 3p": 11, "Ag 4d": 9, "the rest": 12}}, "ground_state": {"method": "r²SCAN+rVV10", "program": "our DFT code", "energy_above_hull_meV_per_atom": 70, "magnetic_order": "none"}, "notes_on_the_results": {"notes": ["Part of Tl 6p lies far down, among the s bands, which pull its lower mark down to −10.9 eV, and can pull its centre too, which comes out at −3.58 eV, so neither is given as a value.", "The remaining notes are on the crystal's structure and ground state.", "The crystal's relaxation moved far from the starting structure."]}, "run_times": {"this_property": ["Our DFT code, r²SCAN+rVV10 single point with density of states (15 atoms, 112 k-points, 637-point k-mesh for the density of states): 1.8 min on 16 vCPUs (Intel Xeon)."]}}